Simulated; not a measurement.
{"material": "amorphous SiO₂/largely crystalline HfO₂ with an oxide layer of 75% Sn and 25% Mo", "family": "dipole layers between amorphous silica and largely crystalline hafnia", "design": {"dopant": "Sn", "codopant": "Mo", "share": 25}, "added_cations_1e14_per_cm2": {"Mo": 1.81, "Sn": 5.44}, "method": "Learned potentials made this structure. NEP89 quenched the two films, and PET-MAD relaxed them, and then, with every mass set to 25 u, melted the middle of the stack at 5000 K, held it at 3200 K for 4.5 ps, cooled it to 1400 K in 9 ps and then to 100 K, and relaxed it. r²SCAN at 500 eV (PAW, Γ point, dipole correction) then relaxed it for up to 12 steps, towards 0.12 eV/Å. Atoms tagged 0 stayed where the potentials put them, and those tagged 2 moved as one body. The undoped stacks' and crystalline oxides' values were calculated beforehand in the DFT code, with the same PAW files. A threshold shift is the vacuum step of a blank, which is the same stack with a layer of HfO₂, less this stack's.", "check_against_measurements": "This method missed its check: for six elements, differences between mean shifts were 0.32 V off, where 0.25 was allowed and predicting no change gives 0.44. That supports a large change's direction, and not its size. The other quantities are unchecked. No measured shift was compared for Mo. No measured shift was compared for Sn.", "limits": "There is no silicon channel, gate metal or fixed charge, and the layer was put at the interface by hand. The potentials have no explicit long-range electrostatics. PET-MAD's energies favour large dipoles more than r²SCAN's do, so it probably exaggerates differences between layers. The slab's free faces can set its gap. The melt's height is fixed by an assumed volume for each oxide, which the added thickness mostly repeats.", "note": "This is one small glass. Its step scatters from glass to glass by 0.6 to 1.2 V, depending on the layer, so only the mean of many is a prediction. A state's shares are as the DFT code divides it among the atoms, and another division would give other shares.", "zero_of_the_shifts": "The blank only adds HfO₂ to HfO₂, which should shift nothing, yet its vacuum step lies 0.26 ± 0.05 V from that of the stack with no layer, for an unknown cause. So the zero of these shifts is unsure by about that much, and those from the blank were mostly more negative than the measured ones. This layer's mean shift is negative from the blank and positive from the stack with no layer, so the calculation doesn't show which way it moves a threshold.", "threshold_shift_of_all_cells_V": {"mean": -0.128, "standard_error": 0.074, "cells": 120, "mean_from_the_stack_with_no_layer": 0.146}, "r2SCAN": {"vacuum_step_hafnia_less_silica_eV": -1.965, "slab_gap_eV": 1.495, "highest_filled_state_shares": {"O": 0.95, "Si": 0.04, "Hf": 0.0, "Sn": 0.01, "Mo": 0.0}, "lowest_empty_state_shares": {"O": 0.39, "Si": 0.0, "Hf": 0.01, "Sn": 0.08, "Mo": 0.51}, "threshold_shift_V": 0.321, "largest_force_left_eV_per_angstrom": 1.015, "dopants": {"Mo": {"effective_coordination_number": 4.18, "oxygen_bond_angstrom": 1.803, "share_of_its_oxygens_on_Si": 0.22, "share_of_its_oxygens_on_Hf": 0.33}, "Sn": {"effective_coordination_number": 4.7, "oxygen_bond_angstrom": 2.011, "share_of_its_oxygens_on_Si": 0.4, "share_of_its_oxygens_on_Hf": 0.52}}, "Si_O_Si_bridges": 41, "oxygens_on_one_Si": 16, "O_O_bonds": 0}, "structure_from_the_learned_potentials": {"cell_angstrom": [10.5, 10.5, 30.0], "elements": "O Si Si O O Si Si O O Si O O Si O O O O O Si O O O O O O O O O Si O O Si O O O Si Si O O O Si O O O Si O O Si O O Si Si Si O Si O O O O Si O O Si Si Si O Si Si O O O O O O Hf O Hf Hf O O O O Hf Hf O Hf O O O O O O Hf Hf O O Hf Hf O O Hf O O Hf Hf O O O O Hf Hf O O Hf O O Hf O O O O O Hf O O Hf O Hf O Hf O O O O Hf O O O Hf O O O O Hf Sn Sn O Mo O O Sn O Mo O O O O O O O O O Sn Sn O O O O Sn O", "tags": "01110100000101101000111101010101000000001111011110100011100101011101100111221122212122111222121122112212222111121121112212121211122222121122112111111111111111111111111111", "positions_angstrom": [[0.079, 10.281, 7.831], [8.641, 2.054, 13.162], [7.564, 5.762, 10.578], [0.836, 3.485, 9.967], [1.404, 2.57, 7.628], [7.39, 3.102, 9.227], [5.028, 10.358, 7.196], [2.867, 2.865, 5.517], [10.083, 4.404, 7.851], [9.795, 4.608, 6.24], [2.537, 8.238, 8.6], [8.889, 2.849, 9.709], [1.362, 2.436, 6.006], [8.412, 6.897, 9.771], [3.136, 10.221, 10.438], [9.0, 10.304, 5.672], [8.833, 8.008, 12.062], [5.268, 10.115, 8.775], [1.043, 3.939, 8.427], [8.203, 4.44, 5.888], [8.442, 9.425, 9.621], [6.221, 6.317, 11.301], [1.216, 1.739, 11.708], [0.199, 8.488, 10.306], [4.459, 1.349, 6.892], [1.461, 9.436, 18.472], [0.972, 0.906, 5.616], [4.813, 8.15, 10.243], [0.024, 10.211, 6.194], [0.096, 6.32, 13.116], [4.045, 9.175, 6.663], [6.1, 1.515, 11.573], [6.815, 3.069, 7.672], [0.403, 8.743, 5.673], [2.076, 5.134, 8.033], [9.358, 0.05, 8.884], [3.682, 5.298, 8.254], [0.218, 3.483, 5.479], [10.279, 6.094, 5.79], [7.656, 1.917, 5.553], [4.732, 6.658, 10.814], [3.49, 0.802, 13.679], [8.094, 3.208, 14.14], [5.095, 2.439, 12.487], [0.621, 7.326, 6.413], [4.134, 5.534, 9.806], [7.444, 1.261, 12.431], [4.659, 9.75, 10.202], [5.508, 0.01, 11.364], [2.228, 7.192, 6.202], [9.031, 6.542, 12.811], [4.264, 2.882, 6.363], [7.805, 0.562, 6.417], [8.265, 0.832, 7.962], [10.312, 2.339, 10.656], [6.355, 2.204, 10.142], [7.072, 4.66, 9.564], [6.435, 10.212, 6.413], [4.238, 3.925, 7.621], [3.376, 7.152, 19.402], [4.31, 6.599, 7.501], [1.582, 6.465, 10.329], [3.308, 7.849, 7.211], [4.256, 2.248, 13.896], [1.17, 7.651, 9.278], [10.12, 0.807, 10.075], [7.058, 3.302, 6.101], [9.072, 8.209, 10.453], [3.803, 6.749, 12.16], [5.545, 3.432, 5.484], [0.199, 7.421, 7.997], [9.603, 2.724, 12.108], [9.768, 7.197, 20.847], [4.404, 3.624, 20.791], [4.137, 3.724, 22.995], [0.255, 3.727, 24.47], [5.685, 9.067, 20.416], [1.666, 8.2, 16.854], [5.552, 5.479, 22.512], [3.022, 5.474, 22.707], [2.697, 0.223, 24.518], [4.003, 8.866, 19.209], [6.8, 1.973, 24.096], [0.392, 5.521, 20.398], [8.274, 5.474, 22.708], [6.801, 8.972, 24.096], [9.606, 0.147, 20.78], [7.185, 5.45, 18.887], [4.372, 1.798, 18.837], [7.946, 7.222, 24.519], [5.506, 3.727, 24.467], [5.55, 1.977, 22.51], [5.779, 5.464, 20.413], [1.552, 8.972, 24.097], [2.948, 7.141, 17.819], [8.525, 0.435, 16.925], [1.551, 5.473, 24.098], [4.138, 7.224, 22.997], [8.23, 3.78, 16.952], [6.24, 7.461, 17.022], [1.551, 1.973, 24.096], [0.255, 0.227, 24.469], [2.251, 8.805, 12.816], [9.388, 3.724, 22.996], [9.387, 7.226, 22.996], [0.255, 7.228, 24.472], [0.3, 1.978, 22.512], [7.088, 1.999, 18.801], [6.904, 3.705, 20.674], [8.283, 3.663, 19.169], [0.354, 8.964, 20.282], [3.024, 8.973, 22.708], [9.315, 0.851, 14.128], [3.208, 3.534, 18.978], [7.947, 0.223, 24.518], [1.65, 3.924, 20.234], [7.804, 7.475, 18.616], [6.816, 7.338, 20.42], [2.696, 7.221, 24.52], [3.023, 1.976, 22.706], [6.916, 0.259, 20.69], [8.273, 8.974, 22.707], [8.275, 0.286, 19.15], [2.697, 3.723, 24.521], [1.803, 7.108, 20.1], [9.387, 0.225, 22.994], [4.382, 0.272, 20.882], [5.743, 1.967, 20.385], [6.851, 9.263, 18.696], [4.136, 0.225, 22.995], [5.505, 0.228, 24.468], [0.302, 5.478, 22.513], [8.273, 1.975, 22.706], [5.504, 7.227, 24.471], [2.176, 4.682, 15.432], [0.302, 8.977, 22.512], [9.351, 8.852, 18.861], [1.58, 0.146, 20.735], [6.802, 5.473, 24.097], [5.552, 8.977, 22.513], [4.339, 7.244, 20.882], [9.635, 3.801, 20.853], [7.947, 3.723, 24.52], [0.523, 1.991, 20.358], [2.995, 0.19, 19.296], [1.755, 6.821, 12.255], [7.782, 8.941, 15.152], [6.823, 6.936, 15.459], [9.59, 1.982, 18.997], [3.225, 3.444, 14.232], [2.343, 0.295, 12.127], [0.003, 9.25, 15.812], [9.027, 10.113, 15.474], [8.194, 6.478, 14.188], [8.516, 5.364, 11.83], [1.902, 1.869, 18.848], [8.471, 6.712, 16.702], [5.607, 7.721, 14.327], [9.901, 5.139, 18.634], [0.872, 6.408, 16.351], [4.117, 5.58, 19.226], [0.358, 3.963, 15.513], [6.86, 3.359, 15.606], [3.672, 8.014, 14.101], [6.168, 5.251, 15.495], [3.006, 8.955, 15.646], [2.945, 4.156, 17.125], [5.371, 2.187, 15.154], [9.79, 5.199, 16.604], [2.524, 6.372, 14.208]]}, "structure_after_r2SCAN": {"cell_angstrom": [10.5, 10.5, 30.0], "elements": "O Si Si O O Si Si O O Si O O Si O O O O O Si O O O O O O O O O Si O O Si O O O Si Si O O O Si O O O Si O O Si O O Si Si Si O Si O O O O Si O O Si Si Si O Si Si O O O O O O Hf O Hf Hf O O O O Hf Hf O Hf O O O O O O Hf Hf O O Hf Hf O O Hf O O Hf Hf O O O O Hf Hf O O Hf O O Hf O O O O O Hf O O Hf O Hf O Hf O O O O Hf O O O Hf O O O O Hf Sn Sn O Mo O O Sn O Mo O O O O O O O O O Sn Sn O O O O Sn O", "tags": "01110100000101101000111101010101000000001111011110100011100101011101100111221122212122111222121122112212222111121121112212121211122222121122112111111111111111111111111111", "positions_angstrom": [[0.079, 10.281, 7.831], [8.413, 2.288, 13.048], [7.551, 5.88, 10.574], [0.802, 3.503, 9.96], [1.404, 2.57, 7.628], [7.348, 3.184, 9.218], [5.028, 10.358, 7.196], [2.867, 2.865, 5.517], [10.083, 4.404, 7.851], [9.795, 4.608, 6.24], [2.537, 8.238, 8.6], [8.845, 2.874, 9.627], [1.362, 2.436, 6.006], [8.641, 6.867, 9.865], [2.993, 10.587, 10.19], [9.0, 10.304, 5.672], [9.009, 7.975, 12.167], [5.268, 10.115, 8.775], [1.043, 3.939, 8.427], [8.203, 4.44, 5.888], [8.503, 9.412, 9.691], [6.231, 6.689, 11.051], [0.954, 1.861, 11.852], [0.291, 8.559, 10.32], [4.459, 1.349, 6.892], [1.196, 9.654, 18.17], [0.972, 0.906, 5.616], [4.399, 8.34, 10.441], [0.024, 10.211, 6.194], [0.188, 6.031, 12.941], [4.045, 9.175, 6.663], [5.871, 1.703, 11.516], [6.815, 3.069, 7.672], [0.403, 8.743, 5.673], [2.076, 5.134, 8.033], [9.358, 0.05, 8.884], [3.682, 5.298, 8.254], [0.218, 3.483, 5.479], [10.279, 6.094, 5.79], [7.656, 1.917, 5.553], [4.653, 6.78, 10.787], [3.258, 1.061, 13.517], [7.863, 3.441, 14.007], [4.834, 2.698, 12.309], [0.621, 7.326, 6.413], [4.137, 5.601, 9.789], [7.178, 1.459, 12.428], [4.474, 9.922, 10.155], [5.264, 0.196, 11.352], [2.228, 7.192, 6.202], [9.104, 6.471, 12.896], [4.264, 2.882, 6.363], [7.805, 0.562, 6.417], [8.265, 0.832, 7.962], [10.218, 2.404, 10.635], [6.257, 2.322, 10.091], [7.071, 4.749, 9.581], [6.435, 10.212, 6.413], [4.238, 3.925, 7.621], [3.01, 7.365, 19.138], [4.31, 6.599, 7.501], [1.568, 6.464, 10.308], [3.308, 7.849, 7.211], [3.928, 2.55, 13.687], [1.176, 7.656, 9.265], [10.1, 0.859, 10.059], [7.058, 3.302, 6.101], [9.187, 8.23, 10.543], [3.815, 6.6, 12.189], [5.545, 3.432, 5.484], [0.199, 7.421, 7.997], [9.386, 2.909, 11.988], [9.273, 7.421, 20.449], [4.012, 3.828, 20.51], [3.725, 3.952, 22.704], [-0.157, 3.955, 24.178], [5.324, 9.277, 20.142], [1.459, 8.45, 16.529], [5.14, 5.707, 22.221], [2.61, 5.702, 22.416], [2.285, 0.451, 24.226], [3.673, 9.081, 18.919], [6.388, 2.201, 23.804], [0.004, 5.732, 20.084], [7.862, 5.703, 22.416], [6.389, 9.201, 23.804], [9.248, 0.424, 20.519], [6.832, 5.719, 18.685], [4.015, 2.021, 18.538], [7.534, 7.451, 24.228], [5.094, 3.955, 24.176], [5.138, 2.205, 22.218], [5.399, 5.681, 20.152], [1.14, 9.2, 23.806], [2.613, 7.322, 17.56], [8.199, 0.604, 16.692], [1.139, 5.701, 23.806], [3.726, 7.452, 22.705], [7.834, 4.154, 16.707], [5.854, 7.68, 16.742], [1.139, 2.201, 23.804], [-0.157, 0.455, 24.177], [2.325, 8.924, 12.575], [8.976, 3.952, 22.704], [8.975, 7.454, 22.704], [-0.157, 7.457, 24.18], [-0.112, 2.206, 22.22], [6.736, 2.236, 18.507], [6.522, 3.924, 20.383], [7.917, 3.913, 18.866], [0.06, 9.219, 19.993], [2.612, 9.201, 22.416], [9.132, 1.104, 13.986], [2.835, 3.753, 18.704], [7.535, 0.451, 24.227], [1.256, 4.158, 19.928], [7.676, 7.671, 18.679], [6.427, 7.544, 20.316], [2.284, 7.449, 24.228], [2.611, 2.204, 22.415], [6.531, 0.492, 20.396], [7.861, 9.203, 22.416], [7.93, 0.53, 18.888], [2.285, 3.951, 24.23], [1.412, 7.353, 19.822], [8.975, 0.453, 22.703], [4.0, 0.493, 20.59], [5.379, 2.196, 20.096], [6.608, 9.37, 18.506], [3.724, 0.453, 22.703], [5.093, 0.456, 24.177], [-0.11, 5.707, 22.222], [7.861, 2.203, 22.414], [5.092, 7.455, 24.179], [1.808, 4.945, 15.206], [-0.11, 9.205, 22.22], [9.118, 9.203, 18.6], [1.229, 0.375, 20.44], [6.39, 5.701, 23.806], [5.14, 9.205, 22.221], [3.934, 7.475, 20.604], [9.248, 4.044, 20.556], [7.535, 3.951, 24.228], [0.142, 2.222, 20.076], [2.66, 0.418, 18.988], [1.817, 6.877, 12.21], [7.721, 9.085, 14.831], [6.696, 7.3, 15.314], [9.236, 2.224, 18.702], [2.872, 3.743, 13.968], [2.191, 0.449, 11.942], [-0.112, 9.608, 15.583], [8.85, 10.352, 15.271], [8.514, 6.448, 14.439], [8.238, 5.43, 11.987], [1.545, 2.089, 18.59], [8.161, 7.15, 16.717], [5.619, 8.11, 14.003], [9.532, 5.429, 18.331], [0.522, 6.718, 16.044], [3.731, 5.782, 18.986], [0.002, 4.224, 15.373], [6.511, 3.728, 15.331], [3.675, 8.31, 13.994], [5.993, 5.635, 15.068], [2.918, 9.264, 15.488], [2.605, 4.388, 16.861], [5.015, 2.557, 14.969], [9.384, 5.584, 16.232], [2.437, 6.751, 14.247]]}, "run_times": ["melt and quench of 2 cells with the learned potential PET-MAD, 64 runs (170 atoms): 3,435 to 5,877 s each on 4 vCPUs (AMD EPYC, Intel Xeon).", "r²SCAN relaxation, 128 runs (170 atoms): 149 to 1,060 s each on 16 vCPUs (AMD EPYC, Intel Xeon).", "HSE06 single point, 3 runs (170 atoms): 478 to 799 s each on 16 vCPUs (AMD EPYC, Intel Xeon)."]}